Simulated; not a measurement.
{"formula": "Ti5Fe7", "space_group": "P-3m1", "property": "relaxed structure and formation energy", "method": {"name": "r²SCAN", "program": "dft", "known_error": "On magnetic metals in our tests, it missed measured formation enthalpies by 0.08 eV per atom and volumes by 2% on average. Its competing phases and elements may have used any of our builds. Put on one zero, their energies agreed within 0.13 meV per atom in nine of ten, but about one magnetic run in fifty ended in another state."}, "notes": ["A learned potential took the relaxation's first steps, and DFT finished it. No distortion of lower symmetry was looked for, except any that an order of spins or orbitals brings, so the crystal may be unstable against one.", "The hull is built from a list of measured and predicted phases of these elements, in the same method. Most of those were relaxed by a learned potential and then loosely by DFT, which in a few left the potential's cell as it was.", "In our tests the cohesive energies of 22 transition metals missed by 0.4 eV per atom on average, and a compound carries its elements' errors in proportion.", "The states at the Fermi level are averaged over about 0.1 eV.", "A label such as Ti1 counts that element's sites, in the structure's order.", "The formation energy is relative to ω-Ti (lower in r²SCAN than its usual form) and ferromagnetic bcc Fe.", "Our list of phases has no other structure of this formula, so none was compared.", "r²SCAN puts the magnetic metals Cr, Fe and Co too low in energy beside many of their compounds, so one that has been made can seem unstable, most of all where that element is among its competing phases. In our tests, the formation energies of CoSb, Co₂P, Zr₂Co, HfCo₂, FeGe, FeSi and Cr₃Si lay about 0.1 to 0.2 eV per atom above measured ones, but those of Pt's alloys with Cr or Fe (CrPt₃, FePt, FePt₃ and Fe₃Pt) lay about as far below.", "r²SCAN can give a metal moments that are too large, or that the real one lacks, and can choose the wrong order."], "structure": {"cell": {"a": 4.878, "c": 7.942}, "sites": [["Ti", "1a", 0, 0, 0], ["Ti", "2d", "1/3", "2/3", 0.0668], ["Ti", "2d", "1/3", "2/3", 0.4405], ["Fe", "1b", 0, 0, 0.5], ["Fe", "6i", 0.1705, 0.8295, 0.7453]], "relaxed_in": "r²SCAN", "before_relaxation": {"source": "a guess, made by putting other elements into another crystal's structure, and relaxing or resizing it with learned potentials", "space_group": "P-3m1", "cell": {"a": 4.885, "c": 7.9}, "sites": [["Ti", "1a", 0, 0, 0], ["Ti", "2d", "1/3", "2/3", 0.0654], ["Ti", "2d", "1/3", "2/3", 0.4399], ["Fe", "1b", 0, 0, 0.5], ["Fe", "6i", 0.1709, 0.8291, 0.7461]]}}, "values": {"formation_energy_eV_per_atom": -0.169, "energy_above_hull_meV_per_atom": 55, "cohesive_energy_eV_per_atom": 4.84, "band_gap_eV": 0.0, "states_at_fermi_level_per_eV_per_atom": 0.6, "unenhanced_sommerfeld_coefficient_mJ_per_K2_per_mol_of_atoms": 1.42, "density_g_per_cm3": 6.39, "volume_Å3_per_atom": 13.64, "magnetic_order": "ferrimagnetic", "kind_of_order_is_decided_in_this_method": true, "net_moment_μB_per_formula_unit": 10.19, "dimensions_of_bonding": 3, "is_polar": false, "nearest_neighbours_Å": {"Fe–Fe": 2.38, "Ti–Fe": 2.48}, "neighbours": {"Ti1": "6 Fe at 2.48 Å and 6 Ti at 2.87 Å [icosahedron]", "Ti2": "9 Fe (6 at 2.86 and 3 at 2.90 Å) and 7 Ti (3 at 2.87, 1 at 2.97 and 3 at 3.01 Å)", "Ti3": "12 Fe (3 at 2.78, 6 at 2.85 and 3 at 2.86 Å) and 4 Ti at 2.97 Å", "Fe1": "6 Fe at 2.42 Å and 6 Ti at 2.86 Å [icosahedron]", "Fe2": "5 Fe (2 at 2.38, 1 at 2.42 and 2 at 2.49 Å) and 7 Ti (1 at 2.48 and 6 at 2.78 to 2.90 Å) [icosahedron]"}, "lowest_mixture_of_other_formulas": [{"formula": "TiFe", "space_group": "Pm-3m", "share_of_atoms": 0.5, "formation_energy_eV_per_atom": -0.228, "structure_is_from": "the Materials Project"}, {"formula": "TiFe2", "space_group": "Fd-3m", "share_of_atoms": 0.5, "formation_energy_eV_per_atom": -0.218, "structure_is_by_analogy": true}], "energy_above_that_mixture_meV_per_atom": 55}, "notes_on_the_results": {"notes": ["The TiFe₂ in the mixture lies 7 meV per atom below a measured form, which is in space group P6_3/mmc (COD 1539904).", "The relaxed crystal is itself among the listed phases, one built by analogy with a form of Ti₅Mn₇."]}, "run_times": {"relaxation_and_ground_state": ["The learned potential PET-OMat, first guess at the structure, which DFT may not use (12 atoms): 11 s on 4 vCPUs (AMD EPYC).", "r²SCAN single point, 2 runs (12 atoms, spin-polarised): 22 s (75 k-points) and 27 s (240 k-points, light settings) on 4 vCPUs (AMD EPYC).", "r²SCAN single point, 3 runs (12 atoms, 243 k-points, spin-polarised, light settings): 53 s to 5.6 min each on 16 vCPUs, summing to 8.8 min.", "r²SCAN relaxation, 2 runs (12 atoms, 288 k-points, spin-polarised): 18 s (6 steps) and 45 s (2 steps) on 16 vCPUs.", "r²SCAN single point, 17 runs (12 atoms, light settings): from 7 s (243 k-points) to 22 s (243 k-points, spin-polarised) on 4 vCPUs (AMD EPYC), summing to 4.1 min.", "r²SCAN single point, 40 runs (spin-polarised): from 8 s (24 atoms, 144 k-points, light settings) to 73 s (12 atoms, 243 k-points, light settings) on 16 vCPUs, summing to 17 min.", "r²SCAN single point with band energies (12 atoms, 700 k-points, bands at 190 k-points, spin-polarised): 60 s on 16 vCPUs (AMD EPYC).", "Together these used 7.7 vCPU-hours."]}}